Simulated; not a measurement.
{"formula": "PbAl(OH)2F3", "space_group": "P-1", "property": "quasiparticle band gap", "method": {"name": "G₀W₀ from r²SCAN, without phonons or spin–orbit coupling, but for the values that name the coupling", "program": "dft", "known_error": "In our tests on nine simple compounds of Tl, Pb or Bi, G₀W₀ from r²SCAN was 0.3 eV too wide on average with spin–orbit coupling."}, "notes": ["For the gap with spin–orbit coupling, each band edge is moved as the coupling moves it in r²SCAN.", "Excitons absorb light below this gap: by some tens of meV in a covalent semiconductor, by up to several tenths of an eV in an oxide, and by 1 to 4 eV where molecular ions or separate groups, such as NO₂⁻ or VO₄³⁻, hold them.", "The DFT code gives the quasiparticle levels, and our own scripts extrapolate them in plane waves and k-points and interpolate them onto a denser mesh of k-points.", "Coordinates of k are in the reciprocal axes of the conventional cell."], "values": {"band_gap_eV": 7.57, "gap_type": "indirect", "valence_top_at": "zone-boundary point k = (0.5, 0, −0.5)", "conduction_bottom_at": "zone-boundary point k = (0.5, −0.5, 0)", "least_direct_gap_eV": 7.77, "least_direct_gap_at": "zone-boundary point k = (0.5, −0.5, 0)", "numerical_error_eV": 0.12, "quasiparticle_weight_at_valence_top": 0.81, "quasiparticle_weight_at_conduction_bottom": 0.86, "gap_between_the_same_states_in_r²SCAN_eV": 5.09, "gap_between_the_same_states_with_bare_exchange_eV": 13.1, "band_gap_with_spin_orbit_eV": 7.1, "least_direct_gap_with_spin_orbit_eV": 7.31}, "structure": {"cell": {"a": 5.047, "b": 6.154, "c": 6.784, "alpha": 104.53, "beta": 90.45, "gamma": 107.56}, "sites": [["Pb", "2i", 0.2034, 0.3164, 0.1913], ["Al", "2i", 0.1622, 0.1884, 0.6726], ["O", "2i", 0.0975, 0.8573, 0.5501], ["O", "2i", 0.0996, 0.8962, 0.1417], ["H", "2i", 0.2668, 0.8116, 0.5286], ["H", "2i", 0.2735, 0.8576, 0.1434], ["F", "2i", 0.2016, 0.4966, 0.773], ["F", "2i", 0.4233, 0.2002, 0.8625], ["F", "2i", 0.4388, 0.259, 0.5071]], "relaxed_in": "r²SCAN+rVV10", "starting_structure": "a measured one from the Crystallography Open Database"}, "ground_state": {"method": "r²SCAN+rVV10", "program": "dft", "energy_above_hull_meV_per_atom": 0, "band_gap_eV": 5.02, "band_gap_with_spin_orbit_eV": 4.58, "magnetic_order": "none"}, "notes_on_the_results": {"notes": ["G₀W₀ starts from r²SCAN without rVV10, whose gap on this structure is 5.09 eV.", "On 36 k-points, with the screening and the empty bands cut off at 100 eV, G₀W₀'s gap is an unconverged 7.04 eV. Extrapolating the mesh, from 18 and 36 points, changes that by −0.01 eV. Extrapolating the basis, by runs with harder PAW files and cutoffs of up to 260 eV on a coarser mesh, and by a remainder that is fitted to higher cutoffs in small cells, changes it by +0.53 eV. An edge lies between the mesh's points, where the correction is interpolated. The numerical error is about ±0.12 eV, mostly from the basis.", "Leaving out phonons usually makes so wide a gap wider than the real one, but G₀W₀ itself can fall short here, and the two errors then partly cancel: against measured gaps with the phonons' narrowing removed, G₀W₀ from r²SCAN was 0.3 eV too narrow in MgO and 0.9 in LiF."]}, "run_times": {"this_property": ["G₀W₀@r²SCAN quasiparticle energies with their ground state, 4 runs (18 atoms): from 12 s (4 k-points, 492 bands, 100 eV screening cutoff) to 38 s (4 k-points, 1,000 bands, 165 eV screening cutoff) on 4 vCPUs (AMD EPYC), summing to 1.7 min.", "G₀W₀@r²SCAN quasiparticle energies with their ground state, 2 runs (18 atoms): 21 s (36 k-points, 492 bands, 100 eV screening cutoff) and 38 s (4 k-points, 1,912 bands, 260 eV screening cutoff) on 16 vCPUs (AMD EPYC).", "r²SCAN+rVV10 single point with band energies, 2 runs (18 atoms, 60 k-points): 4 s (bands at 1 k-point) and 5 s (bands at 23 k-points) on 16 vCPUs (AMD EPYC).", "r²SCAN single point (18 atoms, 60 k-points): 12 s on 4 vCPUs (AMD EPYC).", "r²SCAN single point (18 atoms, 216 k-points): 19 s on 16 vCPUs (Intel Xeon).", "r²SCAN single point with band energies, 3 runs (18 atoms, 60 k-points): from 6 s (bands at 30 k-points) to 12 s (bands at 190 k-points) on 16 vCPUs (AMD EPYC), summing to 24 s.", "r²SCAN+SOC single point with band energies (18 atoms, 60 k-points, with a search for the band edges over many further k-points): 14 s on 16 vCPUs (AMD EPYC).", "r²SCAN single point with band energies (18 atoms, 60 k-points, bands at 1 k-point): 12 s on 4 vCPUs (AMD EPYC).", "Together these used 42 vCPU-minutes."]}}